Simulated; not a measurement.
{"formula": "Ti3Ga", "space_group": "P6_3/mmc", "property": "core-level shift in X-ray photoemission", "of": {"line": "Ga 2p", "reference": "gallium, in space group 64"}, "method": {"name": "r²SCAN without spin–orbit coupling, with a core electron lifted to the Fermi level on one atom in a supercell of 48 atoms, and the valence electrons relaxed (ΔSCF). Our own script subtracts the reference crystal's result", "program": "VASP 6.6.1", "known_error": "In our tests on 43 lines of metals it missed the measured shifts by 0.3 eV on average, and Pd's and Pt's in intermetallics were about 0.6 too high."}, "notes": ["A positive shift is a higher binding energy than the reference's. The initial-state part is from the level's depth in the ground state, and the screening part is positive where the hole is screened less well than in the reference. Satellites, vibrations and surfaces are left out.", "The level's depth is from the crystal's own cell, and the screening part from two runs of the supercell with the same settings, with the hole and without. There the hole's atom is a species of its own, and the others may have softer PAW files.", "The reference was calculated at its measured structure."], "values": {"binding_energy_from_the_fermi_level_eV": 1115.52, "binding_energy_shift_eV": -0.88, "initial_state_part_eV": -0.85, "screening_part_eV": -0.03, "counted_from": "the Fermi level", "reference_counted_from": "the Fermi level"}, "structure": {"cell": {"a": 5.683, "c": 4.62}, "sites": [["Ti", "6h", 0.8293, 0.6586, 0.25], ["Ga", "2c", "1/3", "2/3", 0.25]], "relaxed_in": "r²SCAN", "starting_structure": "a measured one from the Crystallography Open Database"}, "ground_state": {"method": "r²SCAN", "program": "our DFT code", "energy_above_hull_meV_per_atom": 0, "magnetic_order": "none"}, "run_times": {"this_property": ["VASP, r²SCAN ground state with its core levels, 2 runs: 2.0 min (4 atoms, 2,700 k-points) and 2.2 min (8 atoms, 891 k-points) on 16 vCPUs (AMD EPYC).", "VASP, r²SCAN ΔSCF core-level binding energy from a ground state and a core-hole run, 2 runs: 2.7 min (32 atoms, 36 k-points) and 9.7 min (48 atoms, 4×4×4 k-mesh) on 16 vCPUs (AMD EPYC).", "Together these used 4.4 vCPU-hours.", "Its runs, timed or not, include those on its reference."]}}